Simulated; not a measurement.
{"step": "C2H4* → CH2CH* + H*", "face": "TiN(100)", "about": "Part of a network of reactions for the thermal atomic layer deposition of TiN on itself. The slab was cut from the crystal at rev-vdW-DF2's lattice (a = 4.230 Å), and is 6.4 Å thick, with its lowest 50% of atoms held and N and Ti outermost. In rev-vdW-DF2 it had the lowest surface energy of 6 endings with the film's own formula, of 6 low-index faces that aren't polar, each in its smallest cell. In rev-vdW-DF2's tests of this slab with Cl, CO and an adatom, a finer k-mesh than the energies' moved an energy of adsorption by up to 0.03 eV (1.4%), a wider cell (where the site was the same) by 0.010 eV (0.5%), and more held layers by 0.12 eV (6.2%), where the percentages are of those energies' mean size. Its low work function can bring the program's warning of density in the vacuum, but 7.5 Å more vacuum moved the energies of NH₃, NH₂ and Br by under 0.001 eV (0.1% of their binding). Vibrations are taken on a rigid slab, so by the reduced mass the stretch of a bond to one of its N, other than H's, can be a quarter or more too low.", "method": "Plane-wave PAW DFT in our DFT code. rev-vdW-DF2 made the structures and vibrations, from starts that learned potentials proposed, and r²SCAN+rVV10, optB88-vdW and RPBE are single points on those structures. optB88-vdW is close kin to rev-vdW-DF2, so their agreement shows little, and RPBE has no dispersion, so it binds large fragments too weakly. A star marks what is adsorbed. Each fragment is alone in its cell on a clean face, where a film that grows is crowded and rough. Energies are electronic, with no zero-point energy unless they say so. The slab is Ti48N48, with its lowest 48 atoms held, in a cell of 1.07 nm² by 25 Å, with a dipole correction. Its k-mesh is 2×2 shifted for structures and 3×3 for energies, which are extrapolated from a Gaussian smearing of 0.2 eV. Each energy had a search for lower electronic states. rev-vdW-DF2's also tested for a magnet, and the other methods have spin only where it found one. Wavenumbers are with the slab held still, so by the reduced mass the stretch of a bond to one of its atoms is too low, by up to about half where that atom is much the lighter. Reactants and products are each at their lowest found, and apart, from runs that aren't among those timed here. Free molecules and solids were relaxed in rev-vdW-DF2 too, in cells and meshes of their own, and each method has one cutoff for them and the slab. Atoms count as bonded within 1.22 times the sum of their covalent radii plus 0.1 Å, and hollows of different stacking aren't told apart.", "search": "The learned potential PET-MAD began 18 scans and 40 guesses with the bonds half made, and refined the lowest, which it also tried at 24 other places. Another learned potential climbed from 32 copies of the lowest tops. DFT tried 2 of the lowest paths, and a lower one may exist. Moves between sites and conformers are taken to be faster than the step. One calculator jumped between all these structures, which is the likely cause of any warning on its trajectory's energy.", "known_errors": ["Against 15 barriers of small molecules on Ru, Rh, Ir and NiAl, derived from measurements (three are those of functionals that match molecular beams, one of them RPBE), the mean absolute error was 0.41 eV (46% of the mean size) in rev-vdW-DF2, 0.50 (55%) in r²SCAN+rVV10, 0.35 (39%) in optB88-vdW and 0.16 (18%) in RPBE. On average rev-vdW-DF2 put the 7 from the gas 0.56 eV (77%) too low, the 5 splittings on the surface 0.29 eV (31%) too low and the 3 recombinations 0.28 eV (22%) too high. In rev-vdW-DF2, 29 differences between them of over 0.2 eV (0.87 on average) were 58% off, and 86% had the right sign. So rev-vdW-DF2 missed our pass mark (0.2 eV and 25%, with differences under 50% off and 85% right in sign). RPBE met it. Trends between faces are barely tested. No measured case had a halogen, a precursor or a large ligand, or was on Mo or a silicide.", "A random 162 steps were searched again on PET-MAD alone, about three times as hard and from another seed. In rev-vdW-DF2 its top was over 0.1 eV lower (about 14% of a typical barrier) in 24, and that much higher in 11. Only 10 of the lower ones were converged saddles that lead to the products, and those were at most 0.5 eV lower.", "As a test of the program alone, VASP made r²SCAN+rVV10 single points on the same structures for 1099 steps of smaller fragments without spin. Its barriers differed from our DFT code's by a mean 0.004 eV (0.6% of their mean size), and by at most 0.03."], "outcome": "The top is a saddle that was converged on DFT's forces, with a negative curvature along its mode. DFT relaxations from its two sides gave the structures before and after it. Those could stop at 0.05 eV/Å, so either may be a shelf and no true minimum.", "top_above_the_reactants_eV": {"rev-vdW-DF2": 1.4, "r²SCAN+rVV10": 1.42, "optB88-vdW": 1.46, "RPBE": 1.39, "range": "0.07 eV, 5% of their mean size (0.06 eV without RPBE)"}, "top_above_the_free_molecule_eV": {"rev-vdW-DF2": 0.96, "r²SCAN+rVV10": 0.88, "optB88-vdW": 0.96, "RPBE": 1.54, "range": "0.66 eV, 61% of their mean size (0.08 eV without RPBE)", "signs": "agree"}, "reaction_energy_eV": {"rev-vdW-DF2": 1.02, "r²SCAN+rVV10": 0.8, "optB88-vdW": 0.91, "RPBE": 0.87, "range": "0.22 eV, 24% of their mean size (0.22 eV without RPBE)", "signs": "agree"}, "rates": {"about": "By transition-state theory, at kT/h over the highest in free energy of the top and the two sides, with no tunnelling, diffusion or count of equivalent paths. Where two fragments meet, a constant is per site, and is to be multiplied by both coverages. The adsorbate's atoms vibrate harmonically on a rigid slab, with imaginary modes and those under 50 cm⁻¹ raised to that, which understates the entropy of what is loosely bound.", "°C": [200, 300, 400], "forward": {"rev-vdW-DF2_zero_point_change_to_the_top_eV": -0.15, "rev-vdW-DF2_prefactor_over_the_top_at_300_°C_per_s": "1.6e+12", "log10_rate_constant_per_s": {"rev-vdW-DF2": [-1.1, 1.2, 2.9], "r²SCAN+rVV10": [-1.3, 1.1, 2.8], "optB88-vdW": [-1.7, 0.7, 2.5], "RPBE": [-1.0, 1.3, 2.9], "range": [0.7, 0.6, 0.4], "range_without_RPBE": [0.6, 0.5, 0.4]}}, "backward": {"rev-vdW-DF2_zero_point_change_to_the_top_eV": 0.03, "rev-vdW-DF2_prefactor_over_the_top_at_300_°C_per_s": "2.1e+12", "log10_rate_constant_per_s": {"rev-vdW-DF2": [8.0, 8.8, 9.3], "r²SCAN+rVV10": [5.5, 6.7, 7.5], "optB88-vdW": [6.2, 7.3, 8.0], "RPBE": [6.5, 7.5, 8.2], "range": [2.5, 2.1, 1.8], "range_without_RPBE": [2.5, 2.1, 1.8]}}, "from_the_gas": {"about": "Of an ideal gas that is trapped at every collision, and then either leaves or takes this step, on 15 sites a nm².", "collisions_per_site_and_s_at_10_Pa": [15000.0, 14000.0, 13000.0], "log10_chance_per_collision": {"rev-vdW-DF2": [-12.4, -10.7, -9.4], "r²SCAN+rVV10": [-11.5, -10.0, -8.8], "optB88-vdW": [-12.4, -10.6, -9.4], "RPBE": [-18.6, -15.8, -13.8], "range": [7.1, 5.8, 5.0], "range_without_RPBE": [0.9, 0.7, 0.6]}}}, "in_rev-vdW-DF2": {"apart": {"C2H4*": "no bond to the slab", "CH2CH*": "C to 1 Ti", "H*": "H to 1 Ti"}, "along_the_path": {"before": {"eV_against_the_top_on_the_structures_mesh": -1.4, "parting_C1–H2_Å": 1.09, "bonded": "no bond to the slab"}, "top": {"eV_against_the_top_on_the_structures_mesh": 0.0, "parting_C1–H2_Å": 1.53, "bonded": "C to 1 Ti; H to 1 N and 1 Ti"}, "after": {"eV_against_the_top_on_the_structures_mesh": -0.15, "parting_C1–H2_Å": 2.06, "bonded": "C to 1 Ti; H to 1 N"}}, "at_the_top": {"bonds_to_the_slab_Å": {"C1–Ti(s)": [2.31], "H2–N(s)": [1.24], "H2–Ti(s)": [1.96]}, "own_bonds_Å": {"C1–H3": 1.1, "C1–C4": 1.34, "C4–H5": 1.1, "C4–H6": 1.1}, "bader_charge_e": -0.18, "bader_charges_e": {"C1": -0.39, "H2": 0.32, "H3": -0.01, "C4": -0.09, "H5": -0.01, "H6": 0.01}, "work_function_eV": {"clean": 3.17, "with_it": 3.35}, "d_band_centre_of_the_bonded_atoms_when_clean_eV": 0.79, "largest_move_of_a_slab_atom_Å": 0.14, "wavenumbers_cm-1": "1049i 70 89 195 231 363 495 903 931 996 1091 1211 1368 1452 1554 2953 2972 3041", "structure_Å": "C1 0.00 0.00 2.22; H2 0.24 -1.03 1.12; H3 -0.99 -0.06 2.70; C4 1.06 0.12 3.03; H5 2.08 0.18 2.64; H6 0.98 0.17 4.13; Ti(s) -0.08 0.51 -0.03; N(s) 0.36 -1.68 0.06"}}, "notes": ["In RPBE the reactant lies above the free molecule at this structure, so that method's rates here mean little.", "No barrier was sought between the gas and its adsorbed state."], "run_times": ["a search for a fragment's poses with the learned potential PET-MAD (102 atoms): 174 s on 16 vCPUs (AMD EPYC).", "a search for a step's saddles with the learned potential PET-MAD (102 atoms): 1,237 s on 16 vCPUs (AMD EPYC).", "rev-vdW-DF2 search for a saddle and its ends in our DFT code, with the learned potential PET-MAD choosing the steps (102 atoms): 1,065 s on 16 vCPUs (Intel Xeon).", "rev-vdW-DF2 relaxation of a slab in our DFT code (96 atoms): 72 s on 16 vCPUs (Intel Xeon).", "rev-vdW-DF2 single point on a slab in our DFT code, with a search for lower electronic states, 3 runs (96 to 102 atoms): 53 to 643 s each on 16 vCPUs (AMD EPYC, Intel Xeon).", "r²SCAN+rVV10 single point on a slab in our DFT code, with a search for lower electronic states, 2 runs (96 to 102 atoms): 141 to 148 s each on 16 vCPUs (AMD EPYC).", "optB88-vdW single point on a slab in our DFT code, with a search for lower electronic states, 2 runs (96 to 102 atoms): 53 to 58 s each on 16 vCPUs (AMD EPYC).", "RPBE single point on a slab in our DFT code, with a search for lower electronic states, 2 runs (96 to 102 atoms): 120 to 125 s each on 16 vCPUs (Intel Xeon).", "searches for saddles and their ends with a learned potential, and not DFT (102 atoms): 16 s on one shared H100.", "rev-vdW-DF2 force constants of an adsorbate by finite differences in our DFT code (102 atoms): 505 s on 16 vCPUs (AMD EPYC)."]}